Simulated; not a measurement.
{"formula": "Nb2O5", "space_group": "C2/c", "property": "a dopant's or impurity's charge states, levels and formation energy", "of": {"defect": "interstitial Li"}, "series": ["Guests between the atoms in Nb2O5 (C2/c)", "Li between the atoms in different crystals"], "results": {"r²SCAN": {"method": {"name": "r²SCAN supercell at one k-point, searched from several starting structures in PBEsol, corrected for its size, and set against HSE06's band edges, with the energies of the states that are stable or nearly so from a larger supercell of 168 atoms", "program": "VASP 6.6.1 for the supercells and the alignment of the band edges, and our DFT code for the host's permittivities, gap in HSE06 and competing phases, with our own scripts for the search, the relaxations and the size correction", "known_error": "As it's run here, against 10 measured levels of interstitials (all in Si or Ge), this method was 0.08 eV off on average, or 7% of the gap (18% at worst), where guessing mid-gap is 27% off. Any that it didn't find in the gap (2) count as at its edge. That passed our mark. The tests of the method as it's run here weren't blind: the calculation, and our rules for which values count, were refined after results on those cases had been seen, though nothing was fitted to them. Formation energies were checked only for 8 interstitial 3d metals in Si, and were 0.43 eV (16%) from measured ones on average, and mostly too low.", "formation_energies": "They are VASP's, all raised by 0.02 eV, which is our DFT code's difference from it on single points at a charge of +1, each with its own elements. That is because VASP's PAW files here are lighter."}, "values": {"host_band_gap_in_HSE06_eV": 4.06, "stable_charges": [1, 0], "further_charges_may_be_stable": true, "transition_levels": [{"charges": "+1/0", "rests_on": "the carrier's orbital in the distorted cell without it, which avoids self-interaction", "above_valence_band_eV": 3.89, "below_conduction_band_eV": 0.17}], "formation_energy_with_fermi_level_at_valence_band_top_eV": {"+1": -3.21, "0": 0.68}, "formation_energy_with_fermi_level_in_mid_gap_eV": -1.18, "growth_for_these_energies": {"favours_the_defect": "most", "chemical_potentials_from_elements_at_0_K_eV": {"Li": -2.45}, "in_equilibrium_with": ["solid LiNb₃O₈ from the Materials Project", "solid Nb₁₂O₂₉ from the Materials Project"]}, "unpaired_electrons": {"+1": 0, "0": 1}, "capture_of_a_carrier": {"charge_before": 0, "captures": "hole", "zero_phonon_line_eV": 3.89, "relaxation_energy_eV": 0.47, "mean_phonon_energy_meV": 91, "huang_rhys_factor": 5.1, "classical_barrier_to_nonradiative_capture_eV": 6.3, "emission_peak_if_radiative_eV": 3.43, "emission_width_at_300_K_eV": 0.5}}, "bader_charges": {"method": "Bader's partition of r²SCAN's density in our DFT code, on VASP's structures and spins, in units of e. They are usually much smaller than formal charges.", "by_the_cell's_charge": {"+1": {"guest": 0.89, "nearest_neighbours": [{"element": "O", "count": 4, "mean_charge": -1.17, "in_the_perfect_crystal": -1.09}]}}}, "second_code": {"method": "Our DFT code repeated the stable states in r²SCAN as single points on VASP's structures and spins, with its own PAW files and its own energies of the elements. It then searched each for a lower electronic state, with the spin free and the atoms held. The structures, the band edges, any change in a larger supercell and any hydrogen-like estimate are taken from the first calculation, so those aren't checked. For a localised carrier only the closed shell at its structure was repeated, since its energy is taken from that.", "levels_above_valence_band": {"(+1/0)": {"VASP_eV": 3.89, "dft_eV": 3.92, "difference_as_percent_of_the_gap": 0.8}}, "formation_energy_from_the_elements_in_mid_gap": {"VASP_eV": -3.65, "dft_eV": -3.63, "difference_as_percent": 0.5}, "search_by_charge": {"+1": "It found no state more than 0.05 eV lower."}}}, "HSE06": {"method": {"name": "HSE06 supercell at one k-point, with the atoms relaxed from where r²SCAN left them after a search in PBEsol, and corrected for its size, with r²SCAN's changes of energy in a larger supercell of 168 atoms", "program": "Our DFT code, after the semilocal runs in VASP 6.6.1, with our own scripts for the search, the relaxations and the size correction", "known_error": "As it's run here, against 9 measured levels of interstitials (all in Si or Ge), this method was 0.13 eV off on average, or 12% of the gap (28% at worst), where guessing mid-gap is 26% off. Any that it didn't find in the gap (2) count as at its edge. That missed our pass mark, since it lacked over a fifth of the levels. It gave no value for 1 more. The tests of the method as it's run here weren't blind: the calculation, and our rules for which values count, were refined after results on those cases had been seen, though nothing was fitted to them."}, "values": {"host_band_gap_eV": 4.08, "stable_charges": [1, 0], "further_charges_may_be_stable": true, "transition_levels": [{"charges": "+1/0", "above_valence_band_eV": 4.02, "below_conduction_band_eV": 0.06, "doubt": "One of its states may have a widely spread carrier, so it is less sure"}]}}, "DD-RSH-CAM": {"method": {"name": "DD-RSH-CAM supercell at one k-point, with the atoms relaxed from where r²SCAN left them after a search in PBEsol, and corrected for its size, with r²SCAN's changes of energy in a larger supercell of 168 atoms", "program": "Our DFT code, after the semilocal runs in VASP 6.6.1, with our own scripts for the search, the relaxations and the size correction", "known_error": "As it's run here, against 9 measured levels of interstitials (all in Si or Ge), this method was 0.23 eV off on average, or 20% of the gap (54% at worst), and mostly too high, where guessing mid-gap is 26% off. Any that it didn't find in the gap (2) count as at its edge. That missed our pass mark, since it lacked over a fifth of the levels. It gave no value for 1 more. The tests of the method as it's run here weren't blind: the calculation, and our rules for which values count, were refined after results on those cases had been seen, though nothing was fitted to them."}, "values": {"host_band_gap_eV": 4.82, "stable_charges": [1, 0], "further_charges_may_be_stable": true, "transition_levels": [{"charges": "+1/0", "above_valence_band_eV": 4.44, "below_conduction_band_eV": 0.37}], "capture_of_a_carrier": {"charge_before": 0, "captures": "hole", "zero_phonon_line_eV": 4.44, "relaxation_energy_eV": 0.83, "mean_phonon_energy_meV": 93, "huang_rhys_factor": 8.9, "classical_barrier_to_nonradiative_capture_eV": 3.96, "emission_peak_if_radiative_eV": 3.62, "emission_width_at_300_K_eV": 0.67}}}}, "agreement": "The functionals r²SCAN, HSE06 and DD-RSH-CAM agree that this defect can turn positive (a donor level), and that it is stable at a charge of +1 and 0. A level counts here however deep it is, and needn't dope the crystal. Further charges may be stable in each. The one level that can be compared is (+1/0): r²SCAN, HSE06 and DD-RSH-CAM put it 96%, 99% and 92% of the way up their gaps, and differ by 7% of the gap. These results aren't independent: the hybrids start from r²SCAN's structures and spins, or from each other's, and try no other charge, and r²SCAN takes HSE06's band edges.", "formation_energy_from_the_elements_in_mid_gap": {"about": "The guest comes from its element at 0 K, and any atom that it replaces returns to its own, so no compound limits their chemical potentials. The Fermi level is in the middle of HSE06's gap, and each method has its own lowest charge there. The elements have r²SCAN's structures and magnetic orders in each method, but for weak moments and moves worth under 0.05 eV, and any change that r²SCAN found in a larger supercell is added in each. Unless it's noted otherwise, the r²SCAN and rev-vdW-DF2 values are VASP's, shifted by our DFT code's difference from it on single points in r²SCAN. The HSE06 value comes from the same code and supercells as its levels, with no dispersion forces. The rev-vdW-DF2 value comes from single points in VASP on r²SCAN's structures and spins, at each charge within 0.5 eV of the lowest in r²SCAN. HSE06's and rev-vdW-DF2's formation energies haven't been checked against measurements.", "r²SCAN": {"program": "VASP, shifted towards our DFT code", "charge": 1, "energy_eV": -3.63}, "HSE06": {"program": "our DFT code", "charge": 1, "energy_eV": -3.58, "by_charge_with_fermi_level_at_valence_band_top_eV": {"+1": -5.62, "0": -1.6}}, "rev-vdW-DF2": {"program": "VASP, shifted towards our DFT code", "charge": 1, "energy_eV": -3.47}, "agreement": {"on_the_sign": "they agree", "spread_eV": 0.16, "spread_as_percent_of_the_mean_size": 4}}, "explaining_quantities": {"about": "These are for the first supercell, and the charges that came out stable, except those whose energy is only an estimate. Each functional relaxes from the last one's structure, and stops once it's predicted to gain under 8 meV more (16 in r²SCAN, after its first step), so distances may be a few hundredths of an Å off its own minimum, or still the last one's. One k-point can split bonds that should be equal, by as much as 6% for a soft centre in a narrow gap, and so a splitting of that size doesn't show a real distortion. A guest's move off its site may be false too. Orbitals are Kohn–Sham ones at the supercell's one k-point, which misses the band edges, and count from that functional's own valence-band top with no correction for the cell's charge, so they aren't transition levels. The nearest atoms needn't all be bonded.", "host_band_edges_on_r²SCAN's_structure_with_the_mean_potentials_aligned": {"r²SCAN": {"valence_band_top_eV": 0.0, "conduction_band_bottom_eV": 3.01}, "HSE06": {"valence_band_top_eV": -0.7, "conduction_band_bottom_eV": 3.36}}, "host_static_permittivity_in_r²SCAN_principal_values": [17.1, 30.3, 58.0], "r²SCAN": {"moments_and_shares": "within VASP's atomic spheres", "by_charge": {"+1": {"no_atom_moved_in_this_functional": true, "nearest_atoms_Å": {"O": [1.87, 1.9, 1.93, 2.07, 2.3]}, "largest_move_of_a_host_atom_Å": 0.11, "the_cell's_moment_μB": 0, "highest_filled_orbital": {"eV": -0.14, "percent_on_the_guest": 0}, "lowest_empty_orbital": {"eV": 3.09, "percent_on_the_guest": 0}}, "0": {"nearest_atoms_Å": {"O": [1.88, 1.88, 1.93, 2.07, 2.29]}, "largest_move_of_a_host_atom_Å": 0.11, "percent_of_the_trapped_carrier_on_the_guest": 0}}}, "HSE06": {"moments_and_shares": "Hirshfeld's and Voronoi's, in our DFT code", "by_charge": {"+1": {"nearest_atoms_Å": {"O": [1.94, 1.98, 1.99, 2.05, 2.26, 2.4]}, "largest_move_of_a_host_atom_Å": 0.1, "the_cell's_moment_μB": 0, "highest_filled_orbital": {"eV": -0.17, "percent_on_the_guest": 0}, "lowest_empty_orbital": {"eV": 4.26, "percent_on_the_guest": 0}}, "0": {"nearest_atoms_Å": {"O": [1.94, 1.96, 1.99, 2.05, 2.24, 2.41]}, "largest_move_of_a_host_atom_Å": 0.12, "the_cell's_moment_μB": 1, "moment_on_the_guest_μB": 0.01, "highest_filled_orbital": {"eV": 3.49, "percent_on_the_guest": 0}, "lowest_empty_orbital": {"eV": 4.25, "percent_on_the_guest": 0}}}}, "DD-RSH-CAM": {"moments_and_shares": "Hirshfeld's and Voronoi's, in our DFT code", "by_charge": {"+1": {"nearest_atoms_Å": {"O": [1.95, 1.98, 1.99, 2.03, 2.24, 2.41]}, "largest_move_of_a_host_atom_Å": 0.1, "the_cell's_moment_μB": 0, "highest_filled_orbital": {"eV": -0.17, "percent_on_the_guest": 0}, "lowest_empty_orbital": {"eV": 5.03, "percent_on_the_guest": 0}}, "0": {"nearest_atoms_Å": {"O": [1.96, 1.98, 2.0, 2.04, 2.23, 2.42]}, "largest_move_of_a_host_atom_Å": 0.11, "the_cell's_moment_μB": 1, "moment_on_the_guest_μB": 0.01, "highest_filled_orbital": {"eV": 3.45, "percent_on_the_guest": 1}, "lowest_empty_orbital": {"eV": 5.03, "percent_on_the_guest": 0}}}}}, "structure": {"host": {"relaxed_in": "r²SCAN", "relaxed_by": "our DFT code", "cell": {"a": 12.795, "b": 4.893, "c": 5.577, "beta": 104.55}, "sites": [["Nb", "8f", 0.1403, 0.2423, 0.2512], ["O", "4e", 0, 0.1056, 0.25], ["O", "8f", 0.1099, 0.4453, 0.9734], ["O", "8f", 0.2055, 0.07, 0.6279]], "starting_structure": "a measured one from the Crystallography Open Database"}, "defect_in_r²SCAN": {"supercell_vectors_Å": [[6.397, -7.339, 0.03], [-7.823, -2.446, 5.362], [-4.971, -7.339, -5.421]], "the_16_nearest_atoms_from_the_guest_by_charge_Å": {"+1": [["O", 0.49, -0.82, 1.61], ["O", -0.52, 1.76, 0.49], ["O", -1.61, -0.8, -0.7], ["O", 1.2, -1.37, -0.99], ["O", 0.14, 0.81, -2.14], ["O", 2.18, 0.97, -0.15], ["Nb", 1.25, -2.46, 0.49], ["Nb", -1.67, 0.15, -2.29], ["Nb", 1.27, 2.6, 0.49], ["Nb", 1.98, 0.15, -2.24], ["O", -0.56, -3.1, 0.47], ["Nb", 0.53, 0.16, 3.18], ["O", -2.34, -1.38, 1.98], ["Nb", -2.36, -2.39, 0.46], ["O", 1.54, 1.7, 2.54], ["Nb", -2.32, 2.5, 0.47]], "0": [["O", 0.48, -0.81, 1.62], ["O", -0.6, 1.71, 0.51], ["O", -1.62, -0.8, -0.68], ["O", 1.17, -1.4, -0.99], ["O", 0.12, 0.83, -2.13], ["O", 2.2, 0.9, -0.19], ["Nb", 1.24, -2.46, 0.51], ["Nb", -1.68, 0.15, -2.27], ["Nb", 1.96, 0.17, -2.2], ["Nb", 1.24, 2.63, 0.51], ["O", -0.58, -3.09, 0.49], ["Nb", 0.52, 0.17, 3.19], ["O", -2.34, -1.37, 2.0], ["Nb", -2.37, -2.39, 0.48], ["Nb", -2.31, 2.48, 0.48], ["O", 1.51, 1.72, 2.55]]}}}, "notes": {"on all the methods": ["Charges from +1 to −1 were calculated, in a supercell of 70 atoms whose images lie 9.7 Å apart. There, at one mean-value k-point, away from Γ, VASP relaxed 30 defect structures with PBEsol, and then, with r²SCAN, the best at each charge that the defect held. A relaxation stops, often at its first step in the second functional, once it is predicted to gain under 4 meV more in the first or 8 meV in the second (16 after its first step), and that gain is counted. One that runs out of steps may have up to 50 meV left. The size correction (after Kumagai and Oba) uses a static permittivity of 17 to 58 by axis. Of the structures in PBEsol, 12 began from random places, at a charge of +1. Where PBEsol left other forms near the best there, the lowest few were relaxed in r²SCAN too. That stage found no clearly lower state that is counted.", "Only its likeliest places and some random ones were calculated, so a lower one may have been missed.", "A guest that takes a host atom's site, and leaves that atom between the others, can count as this defect too, but the search often misses such forms. The values aren't compared with those of the two as separate defects, which may cost less.", "Only the nearest neighbours are listed, so longer bonds may be left out.", "Every value leaves out spin–orbit coupling, which in r²SCAN hardly changes the host's gap.", "The host was relaxed with its symmetry kept. On a coarser k-mesh that both codes took, VASP's gap with the supercell's PAW files differs from our DFT code's in HSE06 by −0.085 eV (−2.1%), and in DD-RSH-CAM by −0.088 eV (−1.8%). The conduction-band bottom is set by our DFT code's gap, so depths below it from VASP's cells would change by as much against VASP's own.", "DD-RSH-CAM's share of exact exchange comes from the electronic permittivity in r²SCAN, and wasn't made self-consistent. Fitted to the screening in the random-phase approximation on r²SCAN's bands, its inverse range is 1.41 Å⁻¹.", "The search can still miss a lower structure. In 91 settled defects of a random sample, twelve further random starting structures at each charge that they held lowered the least energy at some Fermi level by over 0.1 eV in 11, in r²SCAN's first supercell. The median of those falls was 0.4 eV (17% of the gap), and the largest 1.9 eV. Counting unstable charges too, 27 of 424 states fell by over 0.1 eV. This record's values include no such further random structures.", "To scale any error here, 0.1 eV is 2.5% of this crystal's gap in HSE06. The tests and other runs of ours that the methods' notes cite mostly used earlier builds of the programs."], "on r²SCAN": ["Aligned by the mean electrostatic potential, HSE06's valence-band top lies 0.70 eV below r²SCAN's, and its conduction-band bottom 0.35 eV above r²SCAN's, whose gap is 3.01 eV with the supercell's settings. Unless it is said below, a deep level stays put while those edges move, so its depth changes by that edge's shift.", "With r²SCAN, VASP also relaxed the states that are stable or nearly so in a larger supercell, of 168 atoms whose images lie 12.8 Å apart, and corrected them likewise. That changed their energies by 0.00 eV at +1 and −0.04 eV at 0 with the electron trapped. The results include those changes, while the structures are the first cell's. Any other charge takes the change of the nearest one that was repeated without a trapped carrier. Counting from the valence-band top, the first cell alone gave (+1/0) at 3.93 eV.", "At the level (+1/0) the electron is localised on a single Nb (one with 6 O neighbours), though it is at the point of spreading. Its energy is taken from the orbital that it fills, in the distorted cell with that orbital empty, since r²SCAN would spread it out, and moves with the conduction-band bottom from r²SCAN to HSE06. It isn't known whether the defect can turn negative, since no starting structure put a second electron into the first one's distortion.", "At a charge of +1, it has 4 O at 1.87 to 2.07 Å. At a charge of 0 the defect has the localised electron. 56% of its orbital is on one Nb, with 10% on another Nb nearby. The first Nb's 6 bonds to O, of 1.82 to 2.26 Å, lengthen by between 0.00 and 0.12 Å.", "From its element at 0 K, whatever else that would form, it costs 2.45 eV less.", "At a charge of 0 the defect can capture a hole from the valence-band top, which frees 3.89 eV. The atoms then move, by 1.1 amu^½ Å in mass-weighted distance, and give 0.47 eV to phonons, so the emission peaks at 3.43 eV. That relaxation includes its change of −0.23 eV from the first supercell to the larger one in r²SCAN. Of the first supercell's 0.70 eV, 0.27 eV is the correction for the cell's size, mostly for the ions' polarisation beyond it. The motion and its forces are only those within the cell. By the forces that set off that motion, the phonons' mean energy is 91 meV, and so the Huang–Rhys factor is 5.1. That makes the band 0.48 eV wide at half its height in the cold, and 0.50 eV at 300 K. The two states' parabolas cross 6.3 eV up, which is the classical barrier to capture without light. Any error in HSE06's gap passes into these energies. Stiff modes rule the phonons' mean energy, so the Huang–Rhys factor is a lower bound. The hole is taken from its band's edge, though by this method it first traps itself in this crystal, by 0.42 eV, which would lower the zero-phonon line by as much. In our tests of an earlier version of this method in GaN, emission peaks were 0.15 to 0.9 eV too low, or 4 to 26% of its gap.", "O₂ is taken as no richer than at 1000 K and 1 bar, and all else is at 0 K. With the Fermi level less than 3.21 eV above the valence-band top its energy is below zero, so it would form until it had pushed the Fermi level back.", "In such a compound of Nb, HSE06's gap may be too wide as well as too narrow, and the levels' depths err with it. The edges' error also passes into the formation energies of charged states, and of those with a shallow or localised carrier.", "The chemical potentials rest on energies at 0 K in r²SCAN, by our DFT code, of the elements, the host and any competing phases, each relaxed within its symmetry and searched for lower magnetic states in small cells. Those phases were picked from lists of known and predicted crystals by earlier calculations and learned potentials' estimates, so one may have been missed. Unmeasured cells that seem to be only the host with a little of the guest weren't counted."], "on HSE06": ["Our DFT code then relaxed the perfect cell and two of the defect's structures in HSE06, on the same lattice. The perfect cell's atoms moved by up to 0.11 Å, which gained 1.05 eV, and the defect's structures were given the same moves beforehand. The valence-band top and the gap of 4.08 eV are HSE06's by our DFT code for the crystal's own cell, whose atoms were relaxed likewise, but on a k-mesh and with its symmetry kept. That widened the gap by 0.02 eV.", "A carrier is widely spread in the hybrid. Such an electron's level is less sure.", "At each structure's end our DFT code searched for a lower electronic state, with the net spin free. The atoms were held in that search, so it can miss a state that is lower only once they have moved. For the states that count it found none more than 0.03 eV lower.", "With r²SCAN, VASP also relaxed the states that are stable or nearly so in a larger supercell, of 168 atoms whose images lie 12.8 Å apart, and corrected them likewise. That changed their energies by 0.00 eV at +1 and −0.04 eV at 0. HSE06 wasn't run in that cell, and its energies at those charges are given the same changes. Any other charge takes the change of the nearest one that was repeated without a trapped carrier. Where its own electron is spread and not trapped, that state takes the change of the one without it.", "As the Fermi level rises through the gap, the defect's charge goes from +1 to 0. (+1/0) lies 4.02 eV above the valence-band top and 0.06 eV below the conduction-band bottom. No negative state was found to be stable in the gap (but no starting structure put a second electron into the first one's distortion).", "Counting from the valence-band top, the study from r²SCAN's energies, in HSE06's gap of 4.06 eV on r²SCAN's structure, has (+1/0) at 3.89 eV. That study's energy at a charge of 0 isn't plain r²SCAN's, whose self-interaction tends to spread a carrier. The trapped electron's energy is taken from its orbital, as calculated in the same structure without that carrier.", "At a charge of +1, it has 5 O at 1.94 to 2.26 Å. At a charge of 0, with one unpaired electron and 57% of the atoms' spin on one Nb, it has 5 O at 1.94 to 2.24 Å.", "The defect's own relaxation in HSE06 gained 0.02 eV at +1 and 0.05 eV at 0. At a charge of 0 a carrier has a wide orbital, which in so small a cell gains up to 0.15 eV too much by exchange with itself, so it may be bound that much less.", "In such a compound of Nb, HSE06's gap may be too wide as well as too narrow, and the levels' depths err with it."], "on DD-RSH-CAM": ["Our DFT code then relaxed the perfect cell and two of the defect's structures in DD-RSH-CAM, on the same lattice. The perfect cell's atoms moved by up to 0.15 Å, which gained 1.89 eV, and the defect's structures were given the same moves beforehand. The valence-band top and the gap of 4.82 eV are DD-RSH-CAM's by our DFT code for the crystal's own cell, whose atoms were relaxed likewise, but on a k-mesh and with its symmetry kept. That hardly changed the gap. DD-RSH-CAM's share of exact exchange falls from 100% at short range to 18% at long range, which is the inverse of the crystal's electronic permittivity, and is half way between at 0.3 Å. Where a band edge is made of d levels whose shell isn't full, DD-RSH-CAM's gap can be far too wide: by 1 to 3 eV in the monoxides from MnO to NiO (Liu et al., 2020, J. Phys.: Condens. Matter 32, 015502). In our tests it is 0.7 eV too wide in TiO₂, whose shell is empty, and in LiCoO₂, whose cobalt has no moment, it is 6.5 eV where HSE06 gives 4.2.", "At each structure's end our DFT code searched for a lower electronic state, with the net spin free. The atoms were held in that search, so it can miss a state that is lower only once they have moved. For the states that count it found none more than 0.03 eV lower.", "With r²SCAN, VASP also relaxed the states that are stable or nearly so in a larger supercell, of 168 atoms whose images lie 12.8 Å apart, and corrected them likewise. That changed their energies by 0.00 eV at +1 and −0.04 eV at 0. DD-RSH-CAM wasn't run in that cell, and its energies at those charges are given the same changes. Any other charge takes the change of the nearest one that was repeated without a trapped carrier. Where its own electron is spread and not trapped, that state takes the change of the one without it.", "As the Fermi level rises through the gap, the defect's charge goes from +1 to 0. (+1/0) lies 4.44 eV above the valence-band top and 0.37 eV below the conduction-band bottom. No negative state was found to be stable in the gap (but no starting structure put a second electron into the first one's distortion).", "Counting from the valence-band top, the study from r²SCAN's energies, in HSE06's gap of 4.1 eV, has (+1/0) at 3.89 eV. That puts (+1/0) 0.17 eV below HSE06's conduction-band bottom. That study's energy at a charge of 0 isn't plain r²SCAN's, whose self-interaction tends to spread a carrier. The trapped electron's energy is taken from its orbital, as calculated in the same structure without that carrier.", "At a charge of +1, it has 5 O at 1.95 to 2.24 Å. At a charge of 0, with one unpaired electron and 66% of the atoms' spin on one Nb, it has 5 O at 1.96 to 2.23 Å.", "The defect's own relaxation in DD-RSH-CAM gained 0.04 eV at +1 and 0.08 eV at 0.", "At a charge of 0 the defect can capture a hole from the valence-band top, which frees 4.44 eV. The atoms then move, by 1.2 amu^½ Å in mass-weighted distance, and give 0.83 eV to phonons, so the emission peaks at 3.62 eV. Of that relaxation, 0.28 eV is the correction for the cell's size, mostly for the ions' polarisation beyond it. The motion and its forces are only those within the cell. By the forces that set off that motion, the phonons' mean energy is 93 meV, and so the Huang–Rhys factor is 8.9. That makes the band 0.65 eV wide at half its height in the cold, and 0.67 eV at 300 K. The two states' parabolas cross 4.0 eV up, which is the classical barrier to capture without light. Any error in DD-RSH-CAM's gap passes into these energies. Stiff modes rule the phonons' mean energy, so the Huang–Rhys factor is a lower bound. This hybrid's light, as it's calculated here, wasn't checked against measurement."]}, "run_times": ["HSE06 single point, with a search for lower states, in our DFT code (70 atoms): 479 s on 8 vCPUs (Intel Xeon).", "HSE06 relaxation, with a search for lower states, in our DFT code, 3 runs (70 to 71 atoms): 353 to 938 s each on 8 vCPUs (AMD EPYC, Intel Xeon).", "HSE06 band edges of the host in our DFT code (14 atoms): 23 s on 16 vCPUs (AMD EPYC).", "HSE06 relaxation of the host's own cell in our DFT code (14 atoms): 71 s on 8 vCPUs (AMD EPYC).", "HSE06 band edges of the host in our DFT code (14 atoms): 105 s on 8 vCPUs (Intel Xeon).", "DD-RSH-CAM single point, with a search for lower states, in our DFT code, 2 runs (70 to 71 atoms): 148 to 820 s each on 8 vCPUs (AMD EPYC, Intel Xeon).", "DD-RSH-CAM relaxation, with a search for lower states, in our DFT code, 3 runs (70 to 71 atoms): 896 to 1,025 s each on 8 vCPUs (AMD EPYC, Intel Xeon).", "DD-RSH-CAM band edges of the host in our DFT code (14 atoms): 26 s on 16 vCPUs (AMD EPYC).", "DD-RSH-CAM relaxation of the host's own cell in our DFT code (14 atoms): 243 s on 8 vCPUs (Intel Xeon).", "DD-RSH-CAM band edges of the host in our DFT code (14 atoms): 176 s on 8 vCPUs (Intel Xeon).", "HSE06 single point of a reference in our DFT code (1 atoms): 10 s on 8 vCPUs (AMD EPYC).", "r²SCAN single point, with a search for lower states, in our DFT code, 3 runs (70 to 71 atoms): 35 to 57 s each on 8 vCPUs (AMD EPYC).", "r²SCAN single point of a reference in our DFT code (1 atoms): 3 s on 8 vCPUs (AMD EPYC)."]}